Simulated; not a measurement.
{"formula": "Ba2HfSe4", "space_group": "I4/mmm", "property": "Seebeck coefficient against doping and temperature", "of": {"carriers": "electrons"}, "method": {"name": "Boltzmann equation at a constant relaxation time, on r²SCAN's bands with spin–orbit coupling and without rVV10", "program": "The DFT code and BoltzTraP2 26.3.1", "known_error": "In our tests on 18 doped crystals with gaps under 1 eV in r²SCAN, it missed 76 measured coefficients by 24 μV/K in the median, and nine in ten by under 100. Our checks add no k-points between the lines that a note describes, so a value can occasionally be off by several times what they show, above all where many bands cross near an edge, as in a supercell."}, "notes": ["Each mass is that of one parabolic band with as many electrons and the same conductivity or Seebeck coefficient. Those are of the electrons alone, and count the undoped crystal's own among them.", "While one sign of carrier conducts, the coefficient depends on how the relaxation time changes with energy, and not on its length. The second set of values has scattering in proportion to the density of states, which in doped crystals missed measurements by more, nearly always falling short, and sometimes had the wrong sign.", "The highest power factor is sought among the dopings of 10¹⁷ to 10²¹ per cm³ that give the coefficient the carriers' own sign, and leave the Fermi level within 0.5 eV of the gap.", "Doping only moves the Fermi level in the static crystal's bands, which is crude at 10²¹ per cm³. Phonon drag and polarons are left out, and whether the crystal can be so doped or so heated isn't calculated."], "caution": "Some of these results are doubtful; see the notes after them.", "values": {"net_doping_per_cm3": [1e+18, 1e+19, 1e+20, 1e+21], "seebeck_coefficient_microvolt_per_K": {"300 K": [-430, -233, -58, null], "600 K": [-491, -294, -104, null], "900 K": [-378, -326, -137, null]}, "seebeck_coefficient_with_scattering_by_density_of_states_microvolt_per_K": {"300 K": [-422, -225, -50, null], "600 K": [-481, -283, -92, null], "900 K": [-454, -315, -122, null]}, "seebeck_coefficient_by_axis_microvolt_per_K": {"a": {"300 K": [-430, -233, -58, null], "600 K": [-491, -294, -104, null], "900 K": [-420, -328, -137, null]}, "c": {"300 K": [-352, -157, -12, null], "600 K": [538, -197, -41, null], "900 K": [750, 785, -70, null]}}, "conductivity_over_relaxation_time_1e18_per_ohm_m_s": {"300 K": [0.11, 1.1, 10, null], "600 K": [0.11, 1.1, 9.8, null], "900 K": [0.2, 1.0, 9.4, null]}, "conductivity_over_relaxation_time_by_axis_1e18_per_ohm_m_s": {"a": {"300 K": [0.17, 1.7, 15, null], "600 K": [0.16, 1.6, 15, null], "900 K": [0.29, 1.5, 14, null]}, "c": {"300 K": [0.00012, 0.001, 0.0031, null], "600 K": [0.00016, 0.00059, 0.0028, null], "900 K": [0.022, 0.0041, 0.0028, null]}}, "undoped_seebeck_coefficient_microvolt_per_K": {"600 K": -425, "900 K": -314}, "undoped_seebeck_coefficient_with_scattering_by_density_of_states_microvolt_per_K": {"600 K": -699, "900 K": -479}, "undoped_seebeck_coefficient_by_axis_microvolt_per_K": {"a": {"600 K": -568, "900 K": -393}, "c": {"600 K": 942, "900 K": 719}}, "undoped_conductivity_over_relaxation_time_1e18_per_ohm_m_s": {"600 K": 0.0066, "900 K": 0.15}, "undoped_conductivity_over_relaxation_time_by_axis_1e18_per_ohm_m_s": {"a": {"600 K": 0.0089, "900 K": 0.21}, "c": {"600 K": 0.0019, "900 K": 0.032}}, "undoped_carriers_of_each_sign_per_cm3": {"600 K": 5e+16, "900 K": 1.2e+18}, "fermi_level_above_the_conduction_band_bottom_eV": {"300 K": [-0.07, -0.01, 0.12, null], "600 K": [-0.19, -0.06, 0.11, null], "900 K": [-0.27, -0.14, 0.09, null]}, "conductivity_mass_in_electron_masses": {"300 K": [0.25, 0.25, 0.27, null], "600 K": [0.26, 0.26, 0.29, null], "900 K": [0.28, 0.28, 0.3, null]}, "seebeck_mass_in_electron_masses": {"300 K": [0.61, 0.59, 0.42, null], "600 K": [0.49, 0.49, 0.41, null], "900 K": [0.44, 0.43, 0.39, null]}, "highest_power_factor_over_relaxation_time_1e10_W_per_m_K2_s": {"300 K": 6.9, "600 K": 13, "900 K": 19}, "doping_at_that_power_factor_per_cm3": {"300 K": 2e+19, "600 K": 4e+19, "900 K": 7e+19}, "seebeck_coefficient_at_that_power_factor_microvolt_per_K": {"300 K": -168, "600 K": -170, "900 K": -171}, "gap_of_these_bands_eV": 0.79}, "structure": {"cell": {"a": 5.135, "c": 16.347}, "sites": [["Ba", "4e", 0, 0, 0.3585], ["Hf", "2a", 0, 0, 0], ["Se", "4c", 0, 0.5, 0], ["Se", "4e", 0, 0, 0.1643]], "relaxed_in": "r²SCAN+rVV10", "starting_structure": "a calculated one from the Alexandria database"}, "ground_state": {"method": "r²SCAN+rVV10", "program": "dft", "energy_above_hull_meV_per_atom": 40, "magnetic_order": "none"}, "notes_on_the_results": {"notes": ["The undoped crystal's own electrons and holes change the coefficient by 10 μV/K or more up to 10¹⁸ per cm³ at 900 K, and the second set's often at heavier doping and lower temperature too. Those values hang on the gap, and on giving electrons and holes the same relaxation time. r²SCAN usually makes a gap too narrow. HSE06 gives these bands a gap of 1.12 eV.", "The bands have a gap of 0.79 eV, against a gap of 0.82 eV without spin–orbit coupling.", "Within 0.3 eV of their bottom, the conduction bands have minima at Γ (one valley).", "The sums count the calculated bands' states within 1.2 eV of the band edges, with BoltzTraP2's limit on the Fermi function's argument (fd._FD_XMAX) set to 60. For the second set, our script finds the mean squared velocity at each energy in bins of 0.005 meV, on up to eight randomly shifted k-meshes.", "BoltzTraP2 interpolated the bands from 431 k-points that symmetry leaves distinct, and misses further points near the edges by about 1 meV. The crystal's lattice planes lie up to 8.2 Å apart, so each k-point near a band edge was put on a line of 16 across the zone, at right angles to those planes. As a check, the sums were repeated with lines of half as many, and with a Fourier series that is smoother from one line to the next, each time with other random shifts. That changes the given tables of Seebeck coefficients and conductivities by 3% or less, with a coefficient's size taken as at least 86 μV/K and at most 500.", "The undoped values hang on the gap, and the coefficient above all on the assumption that electrons and holes have the same relaxation time. At 600 K they hold only for a perfect crystal, since a real one's defects can outnumber so few carriers. At 300 K so few carriers cross the gap that they aren't given.", "A null Seebeck coefficient at one doping is where the Fermi level would lie over 0.5 eV beyond the gap, which wasn't calculated.", "The values without an axis are for grains of all orientations side by side. It can conduct under 5% as well along c as it does at best, so the coefficient there is of little use, and a few carriers of the other sign can set it.", "The remaining notes are on the crystal's structure and ground state.", "At its size, the gap in r²SCAN+rVV10 is typically 20 to 40% too narrow, by our tests, and can be under half the real one."]}, "run_times": {"this_property": ["r²SCAN single point, 2 runs (7 atoms): 7 s (75 k-points) and 9 s (200 k-points) on 4 vCPUs (AMD EPYC).", "r²SCAN single point with band energies, 4 runs (7 atoms, 100 k-points): from 7 s (bands at 14 k-points) to 16 s (bands at 61 k-points) on 4 vCPUs (AMD EPYC), summing to 46 s.", "r²SCAN+SOC single point with band energies, 4 runs (7 atoms, 100 k-points): from 15 s (bands at 27 k-points) to 27 s (bands at 33 k-points) on 16 vCPUs, summing to 79 s.", "r²SCAN+SOC single point with band energies (7 atoms, 100 k-points, bands at 225 k-points): 3.2 min on 4 vCPUs (Intel Xeon).", "BoltzTraP2, band interpolation and Boltzmann transport, 3 runs (7 atoms, 8 bands): from 12 s (431 irreducible k-points) to 20 s (319 irreducible k-points) on 4 vCPUs (AMD EPYC), summing to 48 s.", "BoltzTraP2, band interpolation and search for valleys (7 atoms, 8 bands, 212 irreducible k-points): 7 s on 4 vCPUs (AMD EPYC).", "Together these used 42 vCPU-minutes."]}}